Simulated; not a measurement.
{"formula": "GdInTeSe", "space_group": "R3m", "property": "magnetic ground state among collinear orders", "method": {"name": "r²SCAN+rVV10", "program": "dft", "known_error": "On compounds whose moments are Gd's in our tests, it told rightly whether a magnet has a net moment or is an antiferromagnet in 74 of 88, and gave a net moment to 14 of the 68 antiferromagnets. Its competing phases and elements may have used any of our builds. Put on one zero, their energies agreed within 0.13 meV per atom in nine of ten, but about one magnetic run in fifty ended in another state."}, "notes": ["The moments are spins alone, and a site's is that within a sphere whose radius is about 0.4 of its atom's shortest bond.", "The values with spin–orbit coupling rest on a further run, with no atom moved and the spins started along c. All the others leave it out.", "Without spin–orbit coupling, a narrow gap in r²SCAN+rVV10 of a compound of Sb, Te, Hg or Tl can be too wide as well as too narrow.", "The nearest spins form triangles, whose three spins can't all be opposed. So a non-collinear order, which this search leaves out, may be lower."], "caution": "Some of these results are doubtful; see the notes after them.", "structure": {"cell": {"a": 4.28, "c": 23.562}, "sites": [["Gd", "3a", 0, 0, 0], ["In", "3a", 0, 0, 0.4934], ["Te", "3a", 0, 0, 0.2526], ["Se", "3a", 0, 0, 0.73]], "relaxed_in": "r²SCAN+rVV10", "starting_structure": "a calculated one from the Open Quantum Materials Database"}, "values": {"magnetic_order": "antiferromagnetic", "kind_of_order_is_decided_in_this_method": true, "net_moment_μB_per_formula_unit": 0.0, "site_moments_μB": {"Gd": [7.0, -7.0]}, "with_spin_orbit": {"sizes_of_spin_moments_μB": {"Gd": 6.98}}, "without_it_on_the_same_k_points": {"sizes_of_spin_moments_μB": {"Gd": 7.0}}, "list_of_orders": [{"order": "the ground state's order (spins opposed in 2/3 of the Gd–Gd pairs at 4.28 Å, 2/3 at 7.41 Å and 1/3 at 8.24 Å)", "energy_meV_per_magnetic_atom": -3.4}, {"order": "spins opposed in 2/3 of the Gd–Gd pairs at 4.28 Å, 2/3 at 7.41 Å and 2/3 at 8.24 Å", "energy_meV_per_magnetic_atom": -2.9}, {"order": "spins opposed in 2/3 of the Gd–Gd pairs at 4.28 Å, 1/3 at 7.41 Å and 1/3 at 8.24 Å", "energy_meV_per_magnetic_atom": -2.9}, {"order": "spins opposed in none of the Gd–Gd pairs at 4.28 Å, none at 7.41 Å and all at 8.24 Å", "energy_meV_per_magnetic_atom": -1.6}, {"order": "parallel spins", "energy_meV_per_magnetic_atom": 0}]}, "ground_state": {"method": "r²SCAN+rVV10", "program": "dft", "energy_above_hull_meV_per_atom": 71}, "notes_on_the_results": {"notes": ["By their coarse meshes of k-points, the list's energies can be several meV off.", "Spins are opposed in 2/3 of the Gd–Gd pairs at 4.28 Å. The spins form alternating (101) layers, 3.7 Å apart.", "This is the lowest state found from five collinear starts. The list's distances and energies, per Gd, are from rougher runs with fewer k-points, on the structure relaxed from parallel spins. With the two compared states relaxed and with the full k-points, this state lies 3.3 meV per Gd below parallel spins."]}}